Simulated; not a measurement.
{"formula": "ZnCoCm2O6", "space_group": "R-3", "property": "relaxed structure and formation energy", "method": {"name": "r²SCAN+U (U = 2.3 eV on Co)", "program": "dft", "known_error": "On oxides and halides with a U in our tests, it missed measured formation enthalpies by 0.03 eV per atom and volumes by 1% on average."}, "notes": ["DFT took every step of the relaxation. No distortion of lower symmetry was looked for, except any that an order of spins or orbitals brings, so the crystal may be unstable against one.", "The values with spin–orbit coupling rest on a further run, with no atom moved and the spins started along c. All the others leave it out. With Pa to Cm we haven't tested the coupling's effect on the formation energy against measurement, and it can differ much between functionals and between programs.", "The hull is built from a list of measured and predicted phases of these elements, in the same method. Most of those were relaxed by a learned potential and then loosely by DFT, which in a few left the potential's cell as it was.", "The energies of the metals with a U, and of O₂, F₂ and Cl₂, each have a shift that is fitted to measured formation enthalpies.", "The density takes Cm's mass number as 247.", "Our list of phases has no other structure of this formula, so none was compared.", "Nearly all the compounds of Cm from which the hull is built are copies of like elements' compounds, so a missing competing phase is likelier than usual.", "Curium has no stable isotope, so this crystal is radioactive.", "Its gap is called direct or indirect in the zone of the magnetic cell, which is twice as large as the crystal's primitive cell and folds its bands.", "In our tests on oxides, the gap in r²SCAN with a U missed measured ones by 0.5 eV on average, and was about as often too wide as too narrow.", "With spin–orbit coupling a gap in r²SCAN+U is usually too narrow, so it needn't be nearer the real one than the gap without.", "r²SCAN+U can choose the wrong magnetic order, or give one to a crystal that really has none."], "caution": "Some of these results are doubtful; see the notes after them.", "structure": {"cell": {"a": 5.507, "c": 12.837}, "sites": [["Zn", "3a", 0, 0, 0], ["Co", "3b", 0, 0, 0.5], ["Cm", "6c", 0, 0, 0.2536], ["O", "18f", 0.0193, 0.4315, 0.2491]], "relaxed_in": "r²SCAN+U (U = 2.3 eV on Co)", "before_relaxation": {"source": "a guess, made by putting other elements into another crystal's structure, with its cell estimated from like compounds, by learned potentials and a fit to DFT's volumes", "space_group": "R-3", "cell": {"a": 5.472, "c": 12.868}, "sites": [["Zn", "3a", 0, 0, 0], ["Co", "3b", 0, 0, 0.5], ["Cm", "6c", 0, 0, 0.2551], ["O", "18f", 0.0219, 0.4289, 0.2493]]}}, "values": {"formation_energy_eV_per_atom": -2.448, "energy_above_hull_meV_per_atom": 78, "band_gap_eV": 1.48, "gap_is_direct": false, "least_direct_gap_eV": 1.5, "density_g_per_cm3": 10.56, "volume_Å3_per_atom": 11.24, "magnetic_order": "antiferromagnetic", "kind_of_order_is_decided_in_this_method": true, "net_moment_μB_per_formula_unit": 0.0, "formation_energy_with_spin_orbit_eV_per_atom": -2.433, "band_gap_with_spin_orbit_eV": 0.95, "dimensions_of_bonding": 3, "is_polar": false, "nearest_neighbours_Å": {"Co–O": 1.88, "Zn–O": 2.05, "Cm–O": 2.33}, "neighbours": {"Zn": "6 O at 2.05 Å [ZnO₆ octahedron, angles 85 to 95°]", "Co": "6 O at 1.88 Å [CoO₆ octahedron]", "Cm": "9 O (3 at 2.33, 3 at 2.62 and 3 at 2.78 Å) [3 more O at 3.19 Å]", "O": "1 Co at 1.88 Å, 1 Zn at 2.05 Å (Co–O–Zn 155°) and 3 Cm (1 at 2.33, 1 at 2.62 and 1 at 2.78 Å)"}, "shortest_distances_of_other_pairs_Å": {"Co–Cm": 3.16, "Zn–Cm": 3.26, "Cm–Cm": 3.78, "Zn–Co": 3.83}, "lowest_mixture_of_other_formulas": [{"formula": "Cm7O12", "space_group": "R-3", "share_of_atoms": 0.356, "formation_energy_eV_per_atom": -3.4, "structure_is_by_analogy": true}, {"formula": "ZnCo2O4", "space_group": "Fd-3m", "share_of_atoms": 0.35, "formation_energy_eV_per_atom": -1.439, "structure_is_from": "the Materials Project"}, {"formula": "Cm11O20", "space_group": "P-1", "share_of_atoms": 0.194, "formation_energy_eV_per_atom": -3.302, "structure_is_by_analogy": true}, {"formula": "ZnO", "space_group": "P6_3mc", "share_of_atoms": 0.1, "formation_energy_eV_per_atom": -1.71, "structure_is_from": "the Materials Project"}], "energy_above_that_mixture_meV_per_atom": 78}, "notes_on_the_results": {"notes": ["One compound that might be among its lowest competing phases, Co₃Cm₄O₁₀ (structure by analogy, space group P2_1/c, with 68 atoms in its primitive cell), went uncalculated, so the energy above the hull may be too low.", "Through its 6 O, Zn shares faces with 2 Cm, edges with 6 Cm, and corners with 6 Co. Through its 6 O, Co shares faces with 2 Cm, edges with 6 Cm, and corners with 6 Zn. Through its 9 O, Cm shares faces with 1 Zn and 1 Co, edges with 3 Zn, 3 Co and 6 Cm, and corners with 6 Cm.", "The formation energy is relative to hcp Zn, Co's fitted energy, antiferromagnetic distorted double hcp Cm and O₂'s fitted energy.", "The relaxed crystal is itself among the listed phases, one built by analogy with a form of La₂ZnCoO₆.", "Occupations of the d shells' natural orbitals, out of 1 for each spin, with U = 2.3 eV on Co: Co, majority 1.00 × 3, 0.57 × 2 and minority 0.99 × 2, 0.39 × 2, 0.17.", "The electrons with a U may settle in several states, and this is the lowest that a search found in this cell."]}, "run_times": {"relaxation_and_ground_state": ["r²SCAN+U single point, 27 runs (spin-polarised): from 15 s (10 atoms, 4×4×4 k-mesh, light settings) to 7.7 min (10 atoms, 4×4×4 k-mesh) on 4 vCPUs (Intel Xeon), summing to 61 min.", "r²SCAN+U single point, 6 runs (spin-polarised): from 12 s (20 atoms, 81 k-points, light settings) to 70 s (20 atoms, 200 k-points) on 16 vCPUs, summing to 3.4 min.", "r²SCAN+U search for the lowest filling of the orbitals, 3 runs (spin-polarised, light settings): from 20 s (20 atoms, 16 k-points) to 2.0 min (10 atoms, 3×3×3 k-mesh) on 4 vCPUs (Intel Xeon), summing to 3.7 min.", "r²SCAN+U relaxation, 5 runs (spin-polarised): from 36 s (10 atoms, 98 k-points, 7 steps) to 17 min (10 atoms, 7×7×7 k-mesh, 28 steps) on 16 vCPUs (Intel Xeon), summing to 29 min.", "r²SCAN+U relaxation (10 atoms, 80 k-points, spin-polarised, 5 steps): 2.4 min on 4 vCPUs (Intel Xeon).", "r²SCAN+U single point with band energies, 3 runs (20 atoms, 200 k-points, spin-polarised): from 43 s (bands at 22 k-points) to 63 s (bands at 47 k-points) on 16 vCPUs (Intel Xeon), summing to 2.8 min.", "r²SCAN+U single point with band energies (20 atoms, 32 k-points, bands at 9 k-points, spin-polarised): 76 s on 4 vCPUs (Intel Xeon).", "r²SCAN+U+SOC single point with band energies, 2 runs (20 atoms, 32 k-points): 71 s (bands at 9 k-points) and 8.6 min (with a search for the band edges over many further k-points) on 16 vCPUs.", "Together these used 16 vCPU-hours."]}}